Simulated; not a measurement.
{"series": "Wet etching by HF, with 3 further water molecules: Ge–GeH₃, with H or F on the centre", "what_changes": "the number of F groups on the centre", "about": "These values are gathered from the members' own records, and the series may have further members that aren't given here. A pair of members is compared in the methods that have both. The methods disagree on it if two put it in opposite orders, each by more than any stated margin, and it's otherwise too close to tell if one is within that margin. Signs are counted likewise. A percentage is null where the mean size is within the margin. Agreement between methods doesn't show that they're right.", "quantities": [{"quantity": "the free-energy barrier at 25 °C, in kJ/mol, as the largest rise from the separate reactants, their complex or an intermediate", "methods_and_checks": ["Each cluster is a free molecule, whose name gives the bond that breaks after a dash, or as atoms 1 and 2 of its SMILES, and one step's rate isn't a film's etch rate. The functionals' values are def2-TZVPD single points by PySCF 2.15.1, in SMD water unless another continuum is named, on B3LYP-D4's structures, which a learned potential proposed, and with B3LYP-D4's vibrations. Any CCSD(T) is Psi4 1.11's DLPNO, with MP2's correction to the basis limit and ωB97M-V's solvation. The separate reactants are the cluster alone, and the etchant with its waters, each at 1 mol/L but for water, which is pure. Every method's barrier is along the path whose top is the lowest found by ωB97M-V, though it may start from a minimum beside that path, and every method's highest free energy is on that same path, which needn't be the lowest by the other methods. These calculations missed their check against measurements. ωB97M-V's barriers are 13 kJ/mol (17%) off on average for molecules in water, and order 49 of 53 clearly different pairs rightly, but its differences are about as far off as the measured ones are large. Against films' etch rates it's 27 kJ/mol (30%) off for Si, Ge and their compounds, and 44 (54%) too low for metals' oxides. It orders only 24 of 35 clear pairs of films rightly, and wrongly makes nitride faster than silica in dilute HF, and Ge slower than Si in H₂O₂."], "members": [{"member": "GeH₃–GeH₃", "note": "Direct. Its record lists a doubt.", "ωB97M-V": 156.2, "PBE0-D3(BJ)": 158.0, "r²SCAN-D4": 149.5, "LC-ωPBE-D3(BJ)": 167.4, "CCSD(T)": 171.9, "ωB97M-V in C-PCM": 165.8}, {"member": "GeH₂F–GeH₃", "note": "Associative.", "ωB97M-V": 138.1, "PBE0-D3(BJ)": 139.2, "r²SCAN-D4": 129.3, "LC-ωPBE-D3(BJ)": 148.8, "ωB97M-V in C-PCM": 144.9}, {"member": "GeHF₂–GeH₃", "note": "Associative. Its record lists a doubt.", "ωB97M-V": 161.4, "PBE0-D3(BJ)": 162.0, "r²SCAN-D4": 151.2, "LC-ωPBE-D3(BJ)": 176.5, "ωB97M-V in C-PCM": 168.4}, {"member": "GeF₃–GeH₃", "note": "Associative.", "ωB97M-V": 185.6, "PBE0-D3(BJ)": 185.2, "r²SCAN-D4": 154.5, "LC-ωPBE-D3(BJ)": 188.3, "ωB97M-V in C-PCM": 184.4}], "agreement": {"margin": 4.0, "all methods": {"on_each_member's_sign": {"agree": 4, "disagree": 0}, "on_each_pair's_order": {"agree": 4, "disagree": 0, "too_close_to_tell": 2}}, "PBE0-D3(BJ) against ωB97M-V": {"on_each_member's_sign": {"agree": 4, "disagree": 0}, "on_each_pair's_order": {"agree": 5, "disagree": 0, "too_close_to_tell": 1}, "mean_difference": 0.775, "mean_absolute_difference_as_percent_of_the_mean_size": 0.6, "mean_absolute_difference_in_changes_between_members_as_percent_of_their_mean_size": 4.8}, "r²SCAN-D4 against ωB97M-V": {"on_each_member's_sign": {"agree": 4, "disagree": 0}, "on_each_pair's_order": {"agree": 4, "disagree": 0, "too_close_to_tell": 2}, "mean_difference": -14.2, "mean_absolute_difference_as_percent_of_the_mean_size": 8.9, "mean_absolute_difference_in_changes_between_members_as_percent_of_their_mean_size": 50.5}, "LC-ωPBE-D3(BJ) against ωB97M-V": {"on_each_member's_sign": {"agree": 4, "disagree": 0}, "on_each_pair's_order": {"agree": 6, "disagree": 0}, "mean_difference": 9.93, "mean_absolute_difference_as_percent_of_the_mean_size": 6.2, "mean_absolute_difference_in_changes_between_members_as_percent_of_their_mean_size": 25.5}, "ωB97M-V in C-PCM against ωB97M-V": {"on_each_member's_sign": {"agree": 4, "disagree": 0}, "on_each_pair's_order": {"agree": 5, "disagree": 0, "too_close_to_tell": 1}, "mean_difference": 5.55, "mean_absolute_difference_as_percent_of_the_mean_size": 3.8, "mean_absolute_difference_in_changes_between_members_as_percent_of_their_mean_size": 22.1}}}, {"quantity": "the path's highest free energy above the separate reactants at 25 °C, in kJ/mol", "methods_and_checks": ["Each cluster is a free molecule, whose name gives the bond that breaks after a dash, or as atoms 1 and 2 of its SMILES, and one step's rate isn't a film's etch rate. The functionals' values are def2-TZVPD single points by PySCF 2.15.1, in SMD water unless another continuum is named, on B3LYP-D4's structures, which a learned potential proposed, and with B3LYP-D4's vibrations. Any CCSD(T) is Psi4 1.11's DLPNO, with MP2's correction to the basis limit and ωB97M-V's solvation. The separate reactants are the cluster alone, and the etchant with its waters, each at 1 mol/L but for water, which is pure. Every method's barrier is along the path whose top is the lowest found by ωB97M-V, though it may start from a minimum beside that path, and every method's highest free energy is on that same path, which needn't be the lowest by the other methods. These calculations missed their check against measurements. ωB97M-V's barriers are 13 kJ/mol (17%) off on average for molecules in water, and order 49 of 53 clearly different pairs rightly, but its differences are about as far off as the measured ones are large. Against films' etch rates it's 27 kJ/mol (30%) off for Si, Ge and their compounds, and 44 (54%) too low for metals' oxides. It orders only 24 of 35 clear pairs of films rightly, and wrongly makes nitride faster than silica in dilute HF, and Ge slower than Si in H₂O₂."], "members": [{"member": "GeH₃–GeH₃", "ωB97M-V": 156.2, "PBE0-D3(BJ)": 158.0, "r²SCAN-D4": 149.5, "LC-ωPBE-D3(BJ)": 167.4, "CCSD(T)": 171.9, "ωB97M-V in C-PCM": 165.8}, {"member": "GeH₂F–GeH₃", "ωB97M-V": 138.1, "PBE0-D3(BJ)": 139.2, "r²SCAN-D4": 129.3, "LC-ωPBE-D3(BJ)": 148.8, "ωB97M-V in C-PCM": 144.9}, {"member": "GeHF₂–GeH₃", "ωB97M-V": 161.4, "PBE0-D3(BJ)": 162.0, "r²SCAN-D4": 151.2, "LC-ωPBE-D3(BJ)": 176.5, "ωB97M-V in C-PCM": 168.4}, {"member": "GeF₃–GeH₃", "ωB97M-V": 185.6, "PBE0-D3(BJ)": 185.2, "r²SCAN-D4": 154.5, "LC-ωPBE-D3(BJ)": 188.3, "ωB97M-V in C-PCM": 184.4}], "agreement": {"margin": 4.0, "all methods": {"on_each_member's_sign": {"agree": 4, "disagree": 0}, "on_each_pair's_order": {"agree": 4, "disagree": 0, "too_close_to_tell": 2}}, "PBE0-D3(BJ) against ωB97M-V": {"on_each_member's_sign": {"agree": 4, "disagree": 0}, "on_each_pair's_order": {"agree": 5, "disagree": 0, "too_close_to_tell": 1}, "mean_difference": 0.775, "mean_absolute_difference_as_percent_of_the_mean_size": 0.6, "mean_absolute_difference_in_changes_between_members_as_percent_of_their_mean_size": 4.8}, "r²SCAN-D4 against ωB97M-V": {"on_each_member's_sign": {"agree": 4, "disagree": 0}, "on_each_pair's_order": {"agree": 4, "disagree": 0, "too_close_to_tell": 2}, "mean_difference": -14.2, "mean_absolute_difference_as_percent_of_the_mean_size": 8.9, "mean_absolute_difference_in_changes_between_members_as_percent_of_their_mean_size": 50.5}, "LC-ωPBE-D3(BJ) against ωB97M-V": {"on_each_member's_sign": {"agree": 4, "disagree": 0}, "on_each_pair's_order": {"agree": 6, "disagree": 0}, "mean_difference": 9.93, "mean_absolute_difference_as_percent_of_the_mean_size": 6.2, "mean_absolute_difference_in_changes_between_members_as_percent_of_their_mean_size": 25.5}, "ωB97M-V in C-PCM against ωB97M-V": {"on_each_member's_sign": {"agree": 4, "disagree": 0}, "on_each_pair's_order": {"agree": 5, "disagree": 0, "too_close_to_tell": 1}, "mean_difference": 5.55, "mean_absolute_difference_as_percent_of_the_mean_size": 3.8, "mean_absolute_difference_in_changes_between_members_as_percent_of_their_mean_size": 22.1}}}, {"quantity": "the free energy of the whole reaction with the neutral reagent, between separate molecules with no explicit water at 25 °C, in kJ/mol", "methods_and_checks": ["Each cluster is a free molecule, whose name gives the bond that breaks after a dash, or as atoms 1 and 2 of its SMILES, and one step's rate isn't a film's etch rate. The functionals' values are def2-TZVPD single points by PySCF 2.15.1, in SMD water unless another continuum is named, on B3LYP-D4's structures, which a learned potential proposed, and with B3LYP-D4's vibrations. Any CCSD(T) is Psi4 1.11's DLPNO, with MP2's correction to the basis limit and ωB97M-V's solvation. The separate reactants are the cluster alone, and the etchant with its waters, each at 1 mol/L but for water, which is pure.", "Against eight measured equilibria, ωB97M-V's net reactions are 28 kJ/mol (109%) too favourable for the four in which HF replaces a borate's OH, and 6 (47%) off on average for the rest.", "Against the NBS tables (Wagman et al., J. Phys. Chem. Ref. Data 11, Suppl. 2, 1982), ωB97M-V in SMD hydrates a lone HF 14 kJ/mol (43%) too weakly, and a water 4 kJ/mol (16%) too strongly, which by itself makes the side with HF too high."], "members": [{"member": "GeH₃–GeH₃", "ωB97M-V": -28.0, "PBE0-D3(BJ)": -13.9, "r²SCAN-D4": -25.4, "LC-ωPBE-D3(BJ)": -24.0, "CCSD(T)": -18.4, "ωB97M-V in C-PCM": -23.3}, {"member": "GeH₂F–GeH₃", "ωB97M-V": -40.3, "PBE0-D3(BJ)": -27.5, "r²SCAN-D4": -40.9, "LC-ωPBE-D3(BJ)": -36.9, "CCSD(T)": -32.7, "ωB97M-V in C-PCM": -37.0}, {"member": "GeHF₂–GeH₃", "ωB97M-V": -27.1, "PBE0-D3(BJ)": -16.2, "r²SCAN-D4": -31.0, "LC-ωPBE-D3(BJ)": -25.2, "CCSD(T)": -22.1, "ωB97M-V in C-PCM": -27.5}, {"member": "GeF₃–GeH₃", "ωB97M-V": 34.7, "PBE0-D3(BJ)": 41.8, "r²SCAN-D4": 25.8, "LC-ωPBE-D3(BJ)": 32.8, "CCSD(T)": 35.5, "ωB97M-V in C-PCM": 25.0}], "agreement": {"margin": 4.0, "all methods": {"on_each_member's_sign": {"agree": 4, "disagree": 0}, "on_each_pair's_order": {"agree": 5, "disagree": 0, "too_close_to_tell": 1}}, "PBE0-D3(BJ) against ωB97M-V": {"on_each_member's_sign": {"agree": 4, "disagree": 0}, "on_each_pair's_order": {"agree": 5, "disagree": 0, "too_close_to_tell": 1}, "mean_difference": 11.2, "mean_absolute_difference_as_percent_of_the_mean_size": 34.5, "mean_absolute_difference_in_changes_between_members_as_percent_of_their_mean_size": 10.1}, "r²SCAN-D4 against ωB97M-V": {"on_each_member's_sign": {"agree": 4, "disagree": 0}, "on_each_pair's_order": {"agree": 5, "disagree": 0, "too_close_to_tell": 1}, "mean_difference": -2.7, "mean_absolute_difference_as_percent_of_the_mean_size": 12.3, "mean_absolute_difference_in_changes_between_members_as_percent_of_their_mean_size": 16.7}, "LC-ωPBE-D3(BJ) against ωB97M-V": {"on_each_member's_sign": {"agree": 4, "disagree": 0}, "on_each_pair's_order": {"agree": 5, "disagree": 0, "too_close_to_tell": 1}, "mean_difference": 1.85, "mean_absolute_difference_as_percent_of_the_mean_size": 8.6, "mean_absolute_difference_in_changes_between_members_as_percent_of_their_mean_size": 8.5}, "CCSD(T) against ωB97M-V": {"on_each_member's_sign": {"agree": 4, "disagree": 0}, "on_each_pair's_order": {"agree": 5, "disagree": 0, "too_close_to_tell": 1}, "mean_difference": 5.75, "mean_absolute_difference_as_percent_of_the_mean_size": 17.7, "mean_absolute_difference_in_changes_between_members_as_percent_of_their_mean_size": 12.8}, "ωB97M-V in C-PCM against ωB97M-V": {"on_each_member's_sign": {"agree": 4, "disagree": 0}, "on_each_pair's_order": {"agree": 5, "disagree": 0, "too_close_to_tell": 1}, "mean_difference": -0.525, "mean_absolute_difference_as_percent_of_the_mean_size": 13.9, "mean_absolute_difference_in_changes_between_members_as_percent_of_their_mean_size": 20.8}}}]}